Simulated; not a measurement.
{"formula": "Ag2WO4", "space_group": "Pnnm", "property": "the optical frequencies, with the atoms that move in each", "method": {"name": "lattice dynamics at Γ, starting from the crystal as relaxed in HSE06", "program": "our DFT code", "run_in": "HSE06", "as_run": ["Our DFT code calculated the vibrations at Γ by perturbation theory in HSE06, for the relaxed crystal. The force constants come from a coarser k-mesh than usual, and are corrected by the change that r²SCAN shows between the two."], "in_general": "The harmonic frequencies at the zone centre of the primitive cell are calculated in the ground state's own method and magnetic order, for a metal or an insulator. They leave out the longitudinal shift, anharmonicity and the rest of the zone, so they can't show that a crystal is stable. Against 15 or more crystals' measurements, r²SCAN's and HSE06's highest frequency was typically 2 or 3% off, more if soft. Our DFT code gives the force constants, or VASP the forces on displaced atoms, from which our own scripts take them. The scripts impose the crystal's symmetry and the acoustic sum rule, and find the modes."}, "notes": ["Our DFT code calculated the vibrations at Γ by perturbation theory in HSE06, for the relaxed crystal. The force constants come from a coarser k-mesh than usual, and are corrected by the change that r²SCAN shows between the two."], "caution": "Some of these results are doubtful; see the notes after them.", "values": {"lowest_optical_vibration_at_Γ_in_cm⁻¹": -24, "highest_vibration_at_Γ_without_the_longitudinal_shift_in_cm⁻¹": 923}, "structure": {"cell": {"a": 5.931, "b": 10.569, "c": 12.794}, "sites": [["Ag", "2a", 0, 0, 0], ["Ag", "2c", 0, 0.5, 0], ["Ag", "4e", 0, 0, 0.3091], ["Ag", "8h", 0.0025, 0.2489, 0.1686], ["W", "4f", 0, 0.5, 0.3613], ["W", "4g", 0.4946, 0.2602, 0], ["O", "4g", 0.2544, 0.362, 0], ["O", "4g", 0.3449, 0.9132, 0], ["O", "8h", 0.1576, 0.181, 0.393], ["O", "8h", 0.1842, 0.6407, 0.3943], ["O", "8h", 0.1896, 0.4226, 0.2755]], "relaxed_in": "HSE06", "starting_structure": "a calculated one from the Materials Project"}, "notes_on_the_results": {"notes": ["Optical vibrations at Γ in cm⁻¹, each with the element that has the largest share of its kinetic energy: 24i (39% W), 21i (42% W), 21 (55% Ag), 25 (84% Ag), 29 (75% Ag), 30 (47% Ag), 30 (45% Ag), 31 (84% Ag), 34 (94% Ag), 37 (89% Ag), 38 (95% Ag), 38 (91% Ag), 39 (54% Ag), 40 (88% Ag), 41 (97% Ag), 41 (97% Ag), 41 (91% Ag), 43 (75% Ag), 44 (90% Ag), 45 (97% Ag), 46 (50% Ag), 47 (98% Ag), 47 (97% Ag), 47 (85% Ag), 47 (96% Ag), 49 (92% Ag), 51 (81% Ag), 52 (85% Ag), 53 (91% Ag), 53 (85% Ag), 54 (93% Ag), 55 (57% Ag), 57 (90% Ag), 58 (77% Ag), 61 (60% Ag), 62 (68% Ag), 62 (87% Ag), 69 (77% Ag), 72 (78% Ag), 75 (68% W), 77 (82% Ag), 79 (66% Ag), 81 (93% Ag), 84 (78% Ag), 84 (84% Ag), 96 (94% Ag), 100 (95% Ag), 104 (67% Ag), 104 (72% O), 107 (64% Ag), 110 (76% Ag), 112 (62% O), 112 (70% Ag), 113 (48% W), 115 (57% W), 115 (53% W), 116 (63% W), 121 (45% Ag), 121 (46% W), 129 (49% W), 132 (46% Ag), 135 (50% O), 139 (60% O), 149 (77% O), 149 (69% O), 153 (84% O), 159 (76% O), 175 (55% O), 177 (54% Ag), 178 (50% Ag), 179 (45% W), 182 (60% W), 183 (59% W), 185 (46% W), 185 (74% O), 189 (54% O), 191 (94% O), 195 (66% O), 198 (95% O), 199 (71% O), 204 (72% O), 207 (53% O), 210 (61% O), 215 (71% O), 221 (75% O), 240 (39% W), 240 (39% W), 246 (96% O), 247 (97% O), 250 (92% O), 267 (95% O), 277 (83% O), 284 (86% O), 309 (89% O), 309 (94% O), 311 (96% O), 314 (98% O), 315 (94% O), 318 (93% O), 318 (97% O), 319 (93% O), 323 (93% O), 325 (92% O), 329 (83% O), 330 (90% O), 331 (83% O), 332 (96% O), 337 (95% O), 340 (88% O), 342 (98% O), 357 (93% O), 365 (92% O), 368 (97% O), 375 (94% O), 375 (95% O), 377 (93% O), 383 (96% O), 389 (94% O), 389 (98% O), 391 (93% O), 392 (92% O), 396 (94% O), 402 (93% O), 415 (98% O), 423 (97% O), 436 (96% O), 441 (96% O), 475 (99% O), 476 (99% O), 479 (100% O), 480 (100% O), 514 (99% O), 515 (99% O), 581 (94% O), 587 (97% O), 588 (94% O), 597 (94% O), 600 (93% O), 603 (97% O), 645 (96% O), 650 (94% O), 677 (96% O), 679 (94% O), 680 (95% O), 714 (95% O), 751 (91% O), 752 (91% O), 768 (92% O), 778 (91% O), 787 (91% O), 789 (92% O), 792 (92% O), 793 (92% O), 803 (90% O), 804 (91% O), 812 (90% O), 816 (90% O), 887 (98% O), 893 (98% O), 895 (97% O), 903 (97% O), 915 (98% O), 916 (98% O), 921 (97% O), 923 (96% O). In a polar crystal these are the transverse frequencies.", "An imaginary frequency means that in HSE06 the crystal would distort along that vibration. Moving the atoms along the vibration at 24i cm⁻¹ would lower the space group to P2_1/c.", "By site, the lowest vibration's kinetic energy is 24% W2, 22% Ag3, 15% O3, 15% W1 and 13% O5.", "With an imaginary vibration, no element's frequency in step with its copies is given, nor the root mean square of all."], "on_the_method": {"caveats": ["An imaginary frequency means that in HSE06 the crystal would distort along that vibration."]}}, "run_times": {"this_calculation": ["Our DFT code, HSE06 DFPT Γ-point phonons with their ground state (56 atoms, 6 k-points): 28 min on 32 vCPUs (AMD EPYC).", "Our DFT code, r²SCAN DFPT Γ-point phonons with their ground state, 2 runs (56 atoms): 3.1 min (6 k-points) and 7.4 min (24 k-points) on 16 vCPUs (AMD EPYC).", "Together these used 18 vCPU-hours."]}}